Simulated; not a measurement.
{"formula": "La2YScO", "space_group": "P4/mmm", "property": "plasma frequency and Fermi velocity", "method": {"name": "r²SCAN+rVV10", "program": "The DFT code and BoltzTraP2 26.3.1", "known_error": "In our tests on 28 metals, its plasma frequencies missed the measured ones by 13% in the median and were mostly too high, most of all in the magnets Fe and FeSn, at 1.7 and 2.6 times the measured."}, "notes": ["BoltzTraP2 interpolated the bands from 990 irreducible k-points. The sums over the Fermi surface are at 300 K, without spin–orbit coupling. The plasma frequency is Drude's, unscreened. All electrons are taken to have one mean free path λ, which isn't calculated. Correlations that make electrons heavier are left out."], "structure": {"cell": {"a": 5.423, "c": 4.238}, "sites": [["La", "2e", 0, 0.5, 0.5], ["Y", "1a", 0, 0, 0], ["Sc", "1c", 0.5, 0.5, 0], ["O", "1d", 0.5, 0.5, 0.5]], "relaxed_in": "r²SCAN+rVV10", "starting_structure": "a calculated one from the Alexandria database"}, "values": {"plasma_frequency_eV": 3.84, "rms_fermi_velocity_1e5_m_per_s": 4.5, "resistivity_times_mean_free_path_1e-16_ohm_m2": 15.8, "lowest_plasma_frequency_eV": 3.64, "highest_plasma_frequency_eV": 4.2, "resistivity_times_mean_free_path_along_best_axis_1e-16_ohm_m2": 14.8, "resistivity_times_mean_free_path_along_worst_axis_1e-16_ohm_m2": 16.4}, "ground_state": {"method": "r²SCAN+rVV10", "program": "dft", "energy_above_hull_meV_per_atom": 36, "magnetic_order": "none"}, "notes_on_the_results": {"notes": ["The plasma frequency is 3.64 eV in the ab plane and 4.20 along c, with a root mean square of 3.84. On their own k-mesh, these sums have 0.69 states per eV and atom at the Fermi level.", "The resistivity times λ is 16.4 × 10⁻¹⁶ Ω m² in the ab plane and 14.8 along c, with a harmonic mean of 15.8."]}, "run_times": {"this_property": ["r²SCAN+rVV10 single point with band energies, 2 runs (5 atoms, 350 k-points): 10 s (bands at 70 k-points) and 10 s (bands at 165 k-points) on 4 vCPUs (AMD EPYC).", "r²SCAN+rVV10 single point with band energies, 5 runs (5 atoms, 350 k-points): from 6 s (bands at 320 k-points) to 13 s (bands at 990 k-points) on 16 vCPUs (AMD EPYC), summing to 41 s.", "BoltzTraP2, band interpolation and Boltzmann transport, 4 runs (5 atoms, 5 bands): from 4 s (70 irreducible k-points) to 10 s (990 irreducible k-points) on 4 vCPUs (AMD EPYC), summing to 23 s.", "Together these used 14 vCPU-minutes."]}}